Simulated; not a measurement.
{"what": "the Si 2p and O 1s XPS lines at a defect", "defect": "a vacancy of O", "place": "2.3 Å into the amorphous SiO₂ from interface 3, the second interface of SiO₂ with Hf₀.₅Zr₀.₅O₂", "stack": "Hf₀.₅Zr₀.₅O₂/SiO₂ on Si(001)", "series": ["XPS lines: the O vacancy in a stack of Hf₀.₅Zr₀.₅O₂/SiO₂ on Si(001), by its depth at interface 3, the second interface of SiO₂ with Hf₀.₅Zr₀.₅O₂"], "model": "The clean cell has 289 atoms and is 10.9 × 10.9 Å in the plane. It repeats 16 Å of Si, 6 Å of amorphous SiO₂, 10 Å of amorphous Hf₀.₅Zr₀.₅O₂ and 6 Å of amorphous SiO₂, with no vacuum. The cell is a periodic stack of 16 Å of Si(001), at its own r²SCAN lattice in the plane, and 10 Å of amorphous Hf₀.₅Zr₀.₅O₂, of about 7.5 g/cm³, with 6 Å of amorphous SiO₂ between them on each side. The channel's two faces have 24 Si–O and 4 Si–H bonds, and 2 Si–Si between their own atoms. The film has just enough oxygen to close every shell. The learned potentials NEP89 and PET-MAD melted the film and cooled it over about 160 ps, with restraints that kept the faces' chosen bonds, the layers and a small dipole, and kept it from crystallising. It was chosen from several such quenches for a clean gap and a weak field in the channel, in r²SCAN, as HfO₂/SiO₂ on Si(001), whose elements were then changed. r²SCAN made and undid 12 defects in it, to let it settle, and relaxed its atoms and its period. A real interface has many local structures, and this is only one model.", "method": "XPS binding energies by ΔSCF in VASP 6.6.1, with plane waves to 420 eV and PAW potentials, in the screened hybrid HSE06, the meta-GGA r²SCAN and the GGA PBEsol, each self-consistent. A binding energy is the total energy with one core electron taken from one atom, less the ground state's, with the atoms held. The valence electrons relax about the hole. The hole is spherical and has no spin, and the other core electrons are frozen, so there are no multiplets, spin–orbit splittings, satellites or widths. The structures were relaxed beforehand in our DFT code's HSE06. The runs have the one k-point (¼, ¼, ¼). The electron leaves the cell, and the hole's periodic images are removed by this study's own solution of Komsa and Pasquarello's model, with the layers' calculated optical permittivities. That leaves a lone hole at its nearest interface, with the thick layer on each side going on for ever, and with any layer of under 8.5 Å between them as it is. No layer has free carriers. The defect has the lowest form that a search found near its site, from starts that were built by rule or proposed by learned potentials. It's named as it was built, and its bonds show what it became. Only a few of the added and near atoms have a hole. Most near ones were picked for a bond to an added atom or for the largest change of their potential in our DFT code, so they aren't typical. Each charge has the spin that a search for lower electronic states found in our DFT code, and keeps it with the hole. Of the charges that stayed at the defect, those given are up to three that HSE06 has lowest as the Fermi level crosses the gap of Si, with the one at its top, and the neutral one of a bare O vacancy. None under −4 was tried, and those over +4 only for some impurities and added protons. The defect's own images are removed by that model too, with static permittivities, and its cell is lined up with the clean stack at the far atoms. The PAW files are H, Hf_sv_GW, O, Si_GW and Zr_sv. VASP's warning from BRMIX comes once, as a charged cell's run starts from neutral atoms' densities, and is harmless there. Where mixing didn't settle, a run went on by direct minimisation, and any error from FEXCP is that first try's.", "known_errors": "Against measurements, this study's HSE06 values (r²SCAN's at metals) were off on average by 0.32 eV (28.4%) in 55 shifts of atoms at interfaces or defects (with the right sign in 50 of the 51 of 0.3 eV or more), 0.33 eV (12.1%) in 16 shifts between layers (with the right sign in 16 of the 16 of 0.3 eV or more) and 0.42 eV (42% of a typical shift of 1 eV) in 38 lines counted from another element's or from a metal's Fermi level. Our marks are 25% with nine right signs in ten for each of the first two groups, and 0.5 eV for the third. By those, the first misses. Without GeO₂'s values, whose miss led us to change Ge's PAW file, the first group was 0.29 eV (26.6%) off, and the first misses. 49 more measured values have no calculated one. A measured peak's assignment to a bonding is itself often inferred, and some were measured on another shell, as Ga's and Ge's 3d. Of the shifts in the first two groups, Si's 36 were 0.20 eV (10.8%) off; O's 12 were 0.50 eV (32.1%) off. As a test of the frozen core, HSE06's shifts between gas molecules were set against all-electron ΔSCF in PySCF: Si 2p was, on average over 5 shifts, 0.26 eV (12%) too large; O 1s was, on average over 15 shifts, 0.02 eV (1%) off. In r²SCAN, a cell of twice the area moved six shifts in three clean stacks by up to 0.04 eV (4% of a shift of 1 eV), and a 4 × 4 mesh of k-points by up to 0.01. A shift between two layers includes this model's interface dipole. Its error can only be judged from the band offsets, which have the functional's own error too. In our DFT code's HSE06 its barrier for holes from Si into amorphous SiO₂, as a mean over its interfaces, is 0.60 eV (13%) under the median of 4 laboratories' measurements. Over this study's defects the size checks average 0.02, 0.03 and 0.07 eV at charges 0, ±1 and ±2 (about 9, 3 and 6% of the initial-state changes), though far-reaching forms have none. At ±3 and ±4, where few have one, the correction for the defect's images averages 0.4 eV (25%). No higher charge has one, so those are the least sure. ", "notes": ["With the defect in charge +2, Si198 lies 1.9 Å from its own site in the clean stack; 7 bonds beyond the defect's own atoms have formed or broken, so the changes include a rearrangement of the stack. ", "With the defect in charge 0, 4 bonds beyond the defect's own atoms have formed or broken, so the changes include a rearrangement of the stack.", "A hole and its periodic images can pull an empty level under the filled ones, and the lowest state then has electrons in that level, which sudden photoemission need not put there. Where that happened or was likely, or the run didn't settle, the value is instead that of the state which direct minimisation reaches from the ground state's orbitals, with no empty bands, of which VASP warns. That is so in HSE06, r²SCAN and PBEsol for O270 in the clean stack, and in r²SCAN and PBEsol for O196 in the clean stack, O142 in the clean stack and Si198 in charge +2."], "conventions": "A shift is positive where the binding energy is higher, and counts from a layer's mean line in the clean stack: Si 2p from that of the Si and O 1s from that of the amorphous SiO₂ between interfaces 1 and 2. A mean line is that of the layer's regular inner atoms, with their mean initial state and the mean screening of up to three of them. A shift's initial-state part is that of the core's Kohn–Sham level in the ground state, and its final-state part is the rest, which comes from how the hole is screened. Each binding energy is calculated as a difference from the same line in a gas, and put on an absolute scale by the measured Si 2p at 107.3 eV in SiH₄ (as given in Ozaki, arXiv:1607.05544, 2016) and O 1s at 539.9 eV in H₂O (as given in Huang, J. Chem. Theory Comput., 20, 7990, 2024). A shift uses no measured value. The valence edge of Si is its bulk's, at the layer's middle in the clean stack, in each functional's own bands, and a crystal's includes spin–orbit coupling. Its distance from this cell's last filled level is our DFT code's, with r²SCAN's for PBEsol. A measurement from the Fermi level is higher by that level's height over the edge. An IAO charge is an atom's charge in our DFT code's intrinsic atomic orbitals, in HSE06, without the hole. Atoms keep their numbers in the clean stack. A depth counts from the plane that divides two layers, which an interface's own atoms can lie on either side of. Interface 1 is the upper (001) face of Si under SiO₂. Interface 2 is the first interface of SiO₂ with Hf₀.₅Zr₀.₅O₂. Interface 3 is the second interface of SiO₂ with Hf₀.₅Zr₀.₅O₂. Interface 4 is the lower (001) face of Si under SiO₂. Added atoms follow the last. A change is an atom's binding energy with the defect, less its own in the clean stack. Places in Å count from the defect's centre, with z across the layers. In the model of the images the defect is three Gaussian charges of either sign, at that centre and 4 Å above and below it, which add up to its own and are fitted to the far atoms' levels.", "mean_lines_of_the_clean_stack": [{"line": "Si 2p", "layer": "Si", "inner_atoms": 64, "of_which_a_hole_counts_in_the_mean": 1, "shift_eV": "the zero", "Si 2p binding energy from the valence edge of Si, eV": {"HSE06": 99.13, "r²SCAN": 99.28, "PBEsol": 99.59}, "standard_deviation_of_their_initial_state_shifts_in_PBEsol_eV": 0.07, "slope_of_the_layer's_initial_state_shifts_along_z_in_PBEsol_eV_per_nm": 0.03, "part of the line that is screening by the other layers, in the continuum model, eV": 0.02}, {"line": "Si 2p", "layer": "amorphous SiO₂ between interfaces 1 and 2", "inner_atoms": 9, "of_which_a_hole_counts_in_the_mean": 3, "shift_eV": {"HSE06": 3.72, "r²SCAN": 3.81, "PBEsol": 3.43}, "Si 2p binding energy from the valence edge of Si, eV": {"HSE06": 102.85, "r²SCAN": 103.09, "PBEsol": 103.02}, "standard_deviation_of_their_initial_state_shifts_in_PBEsol_eV": 0.22, "slope_of_the_layer's_initial_state_shifts_along_z_in_PBEsol_eV_per_nm": -0.39, "part of the line that is screening by the other layers, in the continuum model, eV": -0.54}, {"line": "O 1s", "layer": "amorphous SiO₂ between interfaces 1 and 2", "inner_atoms": 14, "of_which_a_hole_counts_in_the_mean": 3, "shift_eV": "the zero", "O 1s binding energy from the valence edge of Si, eV": {"HSE06": 531.98, "r²SCAN": 532.29, "PBEsol": 532.45}, "standard_deviation_of_their_initial_state_shifts_in_PBEsol_eV": 0.16, "slope_of_the_layer's_initial_state_shifts_along_z_in_PBEsol_eV_per_nm": -0.39, "part of the line that is screening by the other layers, in the continuum model, eV": -0.53}, {"line": "O 1s", "layer": "amorphous Hf₀.₅Zr₀.₅O₂", "inner_atoms": 27, "of_which_a_hole_counts_in_the_mean": 3, "shift_eV": {"HSE06": -1.46, "r²SCAN": -1.52, "PBEsol": -1.44}, "O 1s binding energy from the valence edge of Si, eV": {"HSE06": 530.52, "r²SCAN": 530.77, "PBEsol": 531.01}, "standard_deviation_of_their_initial_state_shifts_in_PBEsol_eV": 0.22, "slope_of_the_layer's_initial_state_shifts_along_z_in_PBEsol_eV_per_nm": 0.14, "part of the line that is screening by the other layers, in the continuum model, eV": 0.01}, {"line": "Si 2p", "layer": "amorphous SiO₂ between interfaces 3 and 4", "inner_atoms": 8, "of_which_a_hole_counts_in_the_mean": 3, "shift_eV": {"HSE06": 3.92, "r²SCAN": 4.01, "PBEsol": 3.6}, "Si 2p binding energy from the valence edge of Si, eV": {"HSE06": 103.05, "r²SCAN": 103.29, "PBEsol": 103.19}, "standard_deviation_of_their_initial_state_shifts_in_PBEsol_eV": 0.53, "slope_of_the_layer's_initial_state_shifts_along_z_in_PBEsol_eV_per_nm": -0.11, "part of the line that is screening by the other layers, in the continuum model, eV": -0.56}, {"line": "O 1s", "layer": "amorphous SiO₂ between interfaces 3 and 4", "inner_atoms": 16, "of_which_a_hole_counts_in_the_mean": 3, "shift_eV": {"HSE06": 0.0, "r²SCAN": -0.01, "PBEsol": -0.03}, "O 1s binding energy from the valence edge of Si, eV": {"HSE06": 531.97, "r²SCAN": 532.28, "PBEsol": 532.43}, "standard_deviation_of_their_initial_state_shifts_in_PBEsol_eV": 0.32, "slope_of_the_layer's_initial_state_shifts_along_z_in_PBEsol_eV_per_nm": -0.11, "part of the line that is screening by the other layers, in the continuum model, eV": -0.56}], "the_same_atoms_in_the_clean_stack": [{"atom": "Si257", "place": "2.4 Å into the amorphous SiO₂ from interface 4", "bonds_angstrom": {"O177": 1.617, "O117": 1.623, "O223": 1.631, "O213": 1.635}, "iao_charge": 1.83, "Si 2p shift, eV": {"HSE06": 3.88, "r²SCAN": 3.97, "PBEsol": 3.57}, "parts_of_PBEsol's_shift_eV": {"initial_state": 1.61, "final_state": 1.96}}, {"atom": "Si198", "place": "0.9 Å into the amorphous SiO₂ from interface 3", "bonds_angstrom": {"O280": 1.592, "O223": 1.63, "O145": 1.651, "O192": 1.688}, "iao_charge": 1.77, "Si 2p shift, eV": {"HSE06": 3.9, "r²SCAN": 3.96, "PBEsol": 3.55}, "parts_of_PBEsol's_shift_eV": {"initial_state": 1.66, "final_state": 1.89}}, {"atom": "O108", "place": "0.3 Å into the Si from interface 4", "bonds_angstrom": {"Si7": 1.622, "Si8": 1.624}, "bond_angles_degrees": [168], "iao_charge": -0.92, "O 1s shift, eV": {"HSE06": -1.17, "r²SCAN": -1.14, "PBEsol": -1.11}, "parts_of_PBEsol's_shift_eV": {"initial_state": -0.12, "final_state": -0.99}}], "with_the_defect": [{"net_spin_moment_mu_B": 0, "Fermi levels at which our DFT code's HSE06 has it lowest of the charges that stayed at the defect, in eV over the valence edge of Si where that layer comes nearest, in a gap of 1.13 eV": "none", "place": "2.3 Å into the amorphous SiO₂ from interface 3", "new_bonds_angstrom": {"O108–Si257": 1.77, "O124–Hf150": 2.32, "Si198–O288": 1.67, "Zr245–O249": 2.63, "O261–Hf268": 2.45}, "broken_bonds_angstrom": {"Hf123–O193": 3.17, "Zr136–O288": 3.26, "Hf150–O178": 3.34, "Zr250–O258": 3.33}, "atoms_with_a_hole": [{"atom": "Si257", "which": "2.9 Å from the defect's centre", "place": "1.5 Å into the amorphous SiO₂ from interface 4", "bonds_angstrom": {"O177": 1.588, "O213": 1.597, "O117": 1.624, "O108": 1.77}, "iao_charge": 1.82, "Si 2p shift, eV": {"HSE06": 4.76, "r²SCAN": 4.8, "PBEsol": 4.26}, "parts_of_PBEsol's_shift_eV": {"initial_state": 2.58, "final_state": 1.68}, "change_eV": {"HSE06": 0.88, "r²SCAN": 0.83, "PBEsol": 0.7}, "parts_of_PBEsol's_change_eV": {"initial_state": 0.97, "final_state": -0.27}}, {"atom": "Si198", "which": "3.5 Å from the defect's centre", "place": "0.9 Å into the amorphous Hf₀.₅Zr₀.₅O₂ from interface 3", "bonds_angstrom": {"O280": 1.571, "O145": 1.633, "O288": 1.667, "O192": 1.704}, "iao_charge": 1.73, "Si 2p shift, eV": {"HSE06": 3.83, "r²SCAN": 3.85, "PBEsol": 3.44}, "parts_of_PBEsol's_shift_eV": {"initial_state": 1.62, "final_state": 1.82}, "change_eV": {"HSE06": -0.07, "r²SCAN": -0.11, "PBEsol": -0.11}, "parts_of_PBEsol's_change_eV": {"initial_state": -0.04, "final_state": -0.07}}, {"atom": "O108", "which": "4.4 Å from the defect's centre", "place": "at interface 4", "bonds_angstrom": {"Si257": 1.77, "Si8": 1.792, "Si7": 1.82}, "bond_angles_degrees": [87, 133, 137], "iao_charge": -0.84, "O 1s shift, eV": {"HSE06": 1.19, "r²SCAN": 1.14, "PBEsol": 1.0}, "parts_of_PBEsol's_shift_eV": {"initial_state": 2.14, "final_state": -1.14}, "change_eV": {"HSE06": 2.36, "r²SCAN": 2.28, "PBEsol": 2.11}, "parts_of_PBEsol's_change_eV": {"initial_state": 2.26, "final_state": -0.15}}], "near_atoms_angstrom": {"O117": [0.73, 0.17, 2.49], "Si257": [2.18, 0.54, 1.85], "O280": [-0.44, -0.79, -2.87], "O177": [2.39, 1.66, 0.75], "O209": [-1.83, -2.4, -0.68], "O192": [-0.84, 1.9, -2.45], "O112": [-1.71, -2.02, 2.17], "O213": [3.03, -0.77, 1.53], "O258": [2.81, -1.92, -0.79], "Si198": [-1.33, 0.46, -3.21], "Si228": [-1.98, -2.97, 0.86], "O162": [1.87, 2.17, -2.37], "O145": [-2.79, 0.41, -2.47], "O161": [1.79, -3.08, 1.21], "O155": [-3.42, 1.8, 0.15], "Si131": [3.08, -2.22, 0.77], "Si166": [0.5, 2.89, -2.69], "O108": [2.51, 1.44, 3.34]}, "PBEsol's initial-state changes of the near atoms' lines, with no hole, eV": {"O117 1s": 0.91, "Si257 2p": 0.97, "O280 1s": -0.02, "O177 1s": 0.88, "O209 1s": 0.13, "O192 1s": 0.41, "O112 1s": 0.25, "O213 1s": 0.82, "O258 1s": -0.49, "Si198 2p": -0.04, "Si228 2p": 0.21, "O162 1s": 0.16, "O145 1s": 0.27, "O161 1s": 0.33, "O155 1s": 0.51, "Si131 2p": 0.13, "Si166 2p": 0.23}}, {"net_spin_moment_mu_B": 0, "Fermi levels at which our DFT code's HSE06 has it lowest of the charges that stayed at the defect, in eV over the valence edge of Si where that layer comes nearest, in a gap of 1.13 eV": [0.0, 1.13], "place": "2.3 Å into the amorphous SiO₂ from interface 3", "new_bonds_angstrom": {"Hf126–O207": 2.26, "O162–Zr206": 2.49, "Si198–Si257": 2.42}, "broken_bonds_angstrom": {"O145–Zr278": 4.11, "O192–Hf266": 4.36}, "atoms_with_a_hole": [{"atom": "Si257", "which": "1.6 Å from the defect's centre", "place": "2.6 Å into the amorphous SiO₂ from interface 4", "bonds_angstrom": {"O177": 1.618, "O117": 1.644, "O213": 1.653, "Si198": 2.419}, "iao_charge": 1.36, "Si 2p shift, eV": {"HSE06": 2.98, "r²SCAN": 3.02, "PBEsol": 2.73}, "parts_of_PBEsol's_shift_eV": {"initial_state": 1.21, "final_state": 1.52}, "change_eV": {"HSE06": -0.91, "r²SCAN": -0.95, "PBEsol": -0.84}, "parts_of_PBEsol's_change_eV": {"initial_state": -0.4, "final_state": -0.44}}, {"atom": "Si198", "which": "1.3 Å from the defect's centre", "place": "1.1 Å into the amorphous SiO₂ from interface 3", "bonds_angstrom": {"O280": 1.625, "O145": 1.631, "O192": 1.666, "Si257": 2.419}, "iao_charge": 1.36, "Si 2p shift, eV": {"HSE06": 2.82, "r²SCAN": 2.86, "PBEsol": 2.58}, "parts_of_PBEsol's_shift_eV": {"initial_state": 1.05, "final_state": 1.53}, "change_eV": {"HSE06": -1.08, "r²SCAN": -1.1, "PBEsol": -0.98}, "parts_of_PBEsol's_change_eV": {"initial_state": -0.61, "final_state": -0.37}}, {"atom": "O108", "which": "4.6 Å from the defect's centre", "place": "0.2 Å into the Si from interface 4", "bonds_angstrom": {"Si7": 1.626, "Si8": 1.626}, "bond_angles_degrees": [169], "iao_charge": -0.92, "O 1s shift, eV": {"HSE06": -1.11, "r²SCAN": -1.09, "PBEsol": -1.06}, "parts_of_PBEsol's_shift_eV": {"initial_state": -0.05, "final_state": -1.01}, "change_eV": {"HSE06": 0.05, "r²SCAN": 0.05, "PBEsol": 0.05}, "parts_of_PBEsol's_change_eV": {"initial_state": 0.07, "final_state": -0.02}}], "near_atoms_angstrom": {"Si198": [0.1, 0.5, -1.24], "Si257": [1.35, 0.34, 0.82], "O145": [-1.35, 1.23, -1.32], "O280": [0.06, -0.9, -2.07], "O117": [0.61, 0.28, 2.29], "O213": [2.48, -0.87, 0.78], "O192": [1.19, 1.51, -1.99], "O177": [2.17, 1.73, 0.76], "O209": [-1.88, -2.38, -0.62], "O112": [-1.82, -1.96, 2.15], "Si131": [2.77, -2.35, 0.24], "O258": [2.54, -2.21, -1.42], "O161": [1.56, -3.26, 0.78], "Si228": [-2.16, -2.94, 0.89], "Zr250": [0.61, -2.54, -3.04], "Si7": [1.05, 0.82, 3.78], "Hf266": [-3.08, 2.22, -1.48], "O108": [2.19, 1.96, 3.55]}, "PBEsol's initial-state changes of the near atoms' lines, with no hole, eV": {"Si198 2p": -0.61, "Si257 2p": -0.4, "O145 1s": -0.27, "O280 1s": 0.02, "O117 1s": 0.11, "O213 1s": 0.04, "O192 1s": -0.63, "O177 1s": -0.16, "O209 1s": -0.09, "O112 1s": 0.01, "Si131 2p": 0.04, "O258 1s": 0.05, "O161 1s": 0.1, "Si228 2p": -0.05, "Zr250 3d": 0.0, "Si7 2p": 0.18, "Hf266 4f": -0.17}}], "agreement_of_the_functionals_on_the_changes": {"margin": 0.1, "all methods": {"on_each_atom's_sign": {"agree": 4, "disagree": 0, "too_close_to_tell": 2}, "on_each_pair's_order": {"agree": 15, "disagree": 0}}, "r²SCAN against HSE06": {"on_each_atom's_sign": {"agree": 4, "disagree": 0, "too_close_to_tell": 2}, "on_each_pair's_order": {"agree": 15, "disagree": 0}, "mean_difference": -0.0383, "mean_absolute_difference_as_percent_of_the_mean_size": 4.3, "mean_absolute_difference_in_changes_between_atoms_as_percent_of_their_mean_size": 2.2}, "PBEsol against HSE06": {"on_each_atom's_sign": {"agree": 4, "disagree": 0, "too_close_to_tell": 2}, "on_each_pair's_order": {"agree": 15, "disagree": 0}, "mean_difference": -0.05, "mean_absolute_difference_as_percent_of_the_mean_size": 12.0, "mean_absolute_difference_in_changes_between_atoms_as_percent_of_their_mean_size": 11.2}}, "median minutes for one hole on 32 CPUs, with each functional starting from the last one's orbitals": {"PBEsol": 7.4, "r²SCAN": 8.6, "HSE06": 59.6}, "run_times": ["single points of the ground state in VASP, in PBEsol, then r²SCAN, then HSE06, 3 runs (288 to 289 atoms): 4,940 to 6,890 s each on 32 vCPUs (AMD EPYC, Intel Xeon).", "single points with a core hole in VASP, in PBEsol, then r²SCAN, then HSE06, 24 runs (288 to 289 atoms): 3,311 to 9,704 s each on 32 vCPUs (AMD EPYC, Intel Xeon).", "single points with a core hole and no empty bands in VASP, from PBEsol's ground state, in PBEsol, then r²SCAN, then HSE06 (289 atoms): 13,271 s on 32 vCPUs (AMD EPYC).", "single points with a core hole and no empty bands in VASP, from PBEsol's ground state, in PBEsol, then r²SCAN, 3 runs (288 to 289 atoms): 1,183 to 1,228 s each on 32 vCPUs (AMD EPYC)."]}